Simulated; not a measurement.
{"formula": "Li2V3O6", "space_group": "P1", "property": "relaxed structure and formation energy", "method": {"name": "r²SCAN+U (U = 1 eV on V)", "program": "dft", "known_error": "On oxides and halides with a U in our tests, it missed measured formation enthalpies by 0.03 eV per atom and volumes by 1% on average. Its competing phases and elements may have used any of our builds. Put on one zero, their energies agreed within 0.13 meV per atom in nine of ten, but about one magnetic run in fifty ended in another state."}, "notes": ["A learned potential took the relaxation's first steps, and DFT finished it. No distortion of lower symmetry was looked for, except any that an order of spins or orbitals brings, so the crystal may be unstable against one.", "The hull is built from a list of measured and predicted phases of these elements, in the same method. Most of those were relaxed by a learned potential and then loosely by DFT, which in a few left the potential's cell as it was.", "The energies of the metals with a U, and of O₂, F₂ and Cl₂, each have a shift that is fitted to measured formation enthalpies.", "A label such as Li1 counts that element's sites, in the structure's order.", "The formation energy is relative to bcc Li, V's fitted energy and O₂'s fitted energy.", "Its gap is called direct or indirect in the zone of the magnetic cell, which is twice as large as the crystal's primitive cell and folds its bands.", "In our tests on oxides, the gap in r²SCAN with a U missed measured ones by 0.5 eV on average, and was about as often too wide as too narrow.", "r²SCAN+U can choose the wrong magnetic order, or give one to a crystal that really has none.", "With a U, an order of the d orbitals can distort a crystal far more than it really does."], "caution": "Some of these results are doubtful; see the notes after them.", "values": {"formation_energy_eV_per_atom": -2.45, "energy_above_hull_meV_per_atom": 54, "band_gap_eV": 0.87, "gap_is_direct": false, "least_direct_gap_eV": 0.91, "density_g_per_cm3": 4.07, "volume_Å3_per_atom": 9.74, "magnetic_order": "antiferromagnetic", "kind_of_order_is_decided_in_this_method": true, "net_moment_μB_per_formula_unit": 0.0, "dimensions_of_bonding": 3, "is_polar": true, "nearest_neighbours_Å": {"V–O": 1.89, "Li–O": 1.99}, "neighbours": {"Li1 and Li2": "6 O at 1.99 to 2.32 Å [LiO₆ octahedron, uneven bonds, angles 81 to 101°]", "V1 and V2": "6 O at 1.94 to 2.09 Å [VO₆ octahedron, angles 82 to 104°]", "V3": "6 O at 1.89 to 1.99 Å [VO₆ octahedron, angles 82 to 97°]", "O1 and O2": "3 V at 1.94 to 1.99 Å and 1 Li at 1.99 Å", "O3 and O6": "3 V at 1.97 to 2.05 Å and 2 Li at 2.06 to 2.10 Å", "O4 and O5": "3 V at 1.89 to 2.09 Å and 3 Li at 2.18 to 2.32 Å"}, "shortest_distances_of_other_pairs_Å": {"Li–V": 2.8, "V–V": 2.84, "Li–Li": 2.95}, "lowest_mixture_of_other_formulas": [{"formula": "V2O3", "space_group": "C2/c", "share_of_atoms": 0.455, "formation_energy_eV_per_atom": -2.517, "structure_is_from": "the Materials Project"}, {"formula": "Li3VO4", "space_group": "Pmn2_1", "share_of_atoms": 0.364, "formation_energy_eV_per_atom": -2.5, "structure_is_from": "the Materials Project"}, {"formula": "LiVO2", "space_group": "R-3m", "share_of_atoms": 0.182, "formation_energy_eV_per_atom": -2.481, "structure_is_from": "the Materials Project"}], "energy_above_that_mixture_meV_per_atom": 54}, "structure": {"cell": {"a": 2.95, "b": 6.007, "c": 6.411, "alpha": 103.98, "beta": 103.19, "gamma": 90.1}, "sites": [["Li", "1a", 0, 0, 0], ["Li", "1a", 0.3202, 0.6354, 0.6527], ["V", "1a", 0.0133, 0.4698, 0.0104], ["V", "1a", 0.3427, 0.1673, 0.6432], ["V", "1a", 0.6527, 0.8202, 0.3279], ["O", "1a", 0.16, 0.037, 0.3254], ["O", "1a", 0.1627, 0.6034, 0.3284], ["O", "1a", 0.489, 0.2357, 0.9705], ["O", "1a", 0.5149, 0.7177, 0.0144], ["O", "1a", 0.84, 0.9201, 0.6399], ["O", "1a", 0.844, 0.4005, 0.6817]], "relaxed_in": "r²SCAN+U (U = 1 eV on V)", "before_relaxation": {"source": "a calculated one from the Materials Project", "space_group": "C2/m", "cell": {"a": 12.826, "b": 3.003, "c": 6.117, "beta": 104.23}, "sites": [["Li", "4i", 0.3398, 0, 0.1859], ["V", "2a", 0, 0, 0], ["V", "4i", 0.3407, 0, 0.6513], ["O", "4i", 0.1539, 0, 0.099], ["O", "4i", 0.1787, 0, 0.5837], ["O", "4i", 0.4998, 0, 0.7855]]}}, "notes_on_the_results": {"notes": ["The crystal's structure is within 0.1 Å of space group C2.", "The crystal's relaxation began in space group C2/m with 11 atoms in the primitive cell, and didn't keep that symmetry.", "Through its 6 O, each Li shares edges with 4 Li and 6 V, and corners with 6 V. Through their 6 O, V1 and V2 each share edges with 4 Li and 6 V, and corners with 5 Li. Through its 6 O, V3 shares edges with 4 Li and 6 V, and corners with 2 Li.", "Another structure of this formula, one from the Materials Project in space group P-1, lies 5 meV per atom above the crystal, which counts as a tie, and has nearly the same volume.", "Against the structure on which the magnetic orders were first compared, the lowest one's relaxation strains the crystal by up to 1.5% and shifts atoms by up to 0.06 Å.", "Occupations of the d shells' natural orbitals, out of 1 for each spin, with U = 1 eV on V: V3, majority 0.98, 0.35, 0.34, 0.26, 0.24 and minority 0.32, 0.29, 0.17 × 2, 0.11; V1, majority 0.98, 0.91, 0.28, 0.24, 0.16 and minority 0.24, 0.21, 0.11, 0.09 × 2; V2, majority 0.97, 0.88, 0.29, 0.24, 0.17 and minority 0.25, 0.21, 0.12, 0.09 × 2.", "The electrons with a U may settle in several states, and this is the lowest that a search found in this cell. The orbitals with a U have less symmetry than the starting structure, and the atoms were free to follow."]}, "run_times": {"relaxation_and_ground_state": ["The learned potential PET-OMat, first guess at the structure, which DFT may not use (11 atoms): 9 s on 4 vCPUs (AMD EPYC).", "r²SCAN+U single point, 10 runs (11 atoms): from 10 s (160 k-points, light settings) to 43 s (90 k-points, spin-polarised) on 4 vCPUs, summing to 3.4 min.", "r²SCAN+U single point, 20 runs (spin-polarised): from 7 s (22 atoms, 36 k-points, light settings) to 48 s (22 atoms, 240 k-points) on 16 vCPUs (Intel Xeon), summing to 5.8 min.", "r²SCAN+U search for the lowest filling of the orbitals, 3 runs (spin-polarised, light settings): from 32 s to 62 s (both of those: 11 atoms, 30 k-points) on 4 vCPUs (Intel Xeon), summing to 2.3 min.", "r²SCAN+U relaxation, 6 runs (spin-polarised): from 11 s (11 atoms, 160 k-points, 8 steps) to 84 s (11 atoms, 192 k-points, 10 steps) on 16 vCPUs, summing to 4.2 min.", "r²SCAN+U single point with band energies, 3 runs (22 atoms, 240 k-points, spin-polarised): from 43 s (bands at 30 k-points) to 2.4 min (bands at 340 k-points) on 16 vCPUs (Intel Xeon), summing to 4.1 min.", "Together these used 4.2 vCPU-hours."]}}